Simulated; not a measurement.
{"material": "amorphous SiO₂/largely crystalline HfO₂ with an oxide layer of 75% Rb and 25% Ta", "family": "dipole layers between amorphous silica and largely crystalline hafnia", "design": {"dopant": "Ta", "codopant": "Rb", "share": 75}, "added_cations_1e14_per_cm2": {"Rb": 5.44, "Ta": 1.81}, "method": "Learned potentials made this structure. NEP89 quenched the two films, and PET-MAD relaxed them, and then, with every mass set to 25 u, melted the middle of the stack at 5000 K, held it at 3200 K for 4.5 ps, cooled it to 1400 K in 9 ps and then to 100 K, and relaxed it. r²SCAN at 500 eV (PAW, Γ point, dipole correction) then relaxed it for up to 12 steps, towards 0.12 eV/Å. Atoms tagged 0 stayed where the potentials put them, and those tagged 2 moved as one body. The undoped stacks' and crystalline oxides' values were calculated beforehand in the DFT code, with the same PAW files. A threshold shift is the vacuum step of a blank, which is the same stack with a layer of HfO₂, less this stack's.", "check_against_measurements": "This method missed its check: for six elements, differences between mean shifts were 0.32 V off, where 0.25 was allowed and predicting no change gives 0.44. That supports a large change's direction, and not its size. The other quantities are unchecked. No measured shift was compared for Rb.", "limits": "There is no silicon channel, gate metal or fixed charge, and the layer was put at the interface by hand. The potentials have no explicit long-range electrostatics. PET-MAD's energies favour large dipoles more than r²SCAN's do, so it probably exaggerates differences between layers. The slab's free faces can set its gap. The melt's height is fixed by an assumed volume for each oxide, which the added thickness mostly repeats.", "note": "This is one small glass. Its step scatters from glass to glass by 0.6 to 1.2 V, depending on the layer, so only the mean of many is a prediction. A state's shares are as the DFT code divides it among the atoms, and another division would give other shares.", "zero_of_the_shifts": "The blank only adds HfO₂ to HfO₂, which should shift nothing, yet its vacuum step lies 0.26 ± 0.05 V from that of the stack with no layer, for an unknown cause. So the zero of these shifts is unsure by about that much, and those from the blank were mostly more negative than the measured ones.", "threshold_shift_of_all_cells_V": {"mean": -1.514, "standard_error": 0.102, "cells": 122, "mean_from_the_stack_with_no_layer": -1.242}, "r2SCAN": {"vacuum_step_hafnia_less_silica_eV": -1.187, "slab_gap_eV": 2.931, "highest_filled_state_shares": {"O": 0.94, "Si": 0.06, "Hf": 0.0, "Rb": 0.0, "Ta": 0.0}, "lowest_empty_state_shares": {"O": 0.36, "Si": 0.01, "Hf": 0.19, "Rb": 0.06, "Ta": 0.39}, "threshold_shift_V": -0.108, "largest_force_left_eV_per_angstrom": 0.153, "dopants": {"Rb": {"effective_coordination_number": 5.41, "oxygen_bond_angstrom": 2.93, "share_of_its_oxygens_on_Si": 0.61, "share_of_its_oxygens_on_Hf": 0.39}, "Ta": {"effective_coordination_number": 5.54, "oxygen_bond_angstrom": 1.981, "share_of_its_oxygens_on_Si": 0.17, "share_of_its_oxygens_on_Hf": 0.67}}, "Si_O_Si_bridges": 45, "oxygens_on_one_Si": 6, "O_O_bonds": 0}, "structure_from_the_learned_potentials": {"cell_angstrom": [10.5, 10.5, 30.0], "elements": "O O Si O O O O Si O O O Si O O O Si O Si Si O O O O O O O Si O Si Si O O O Si O O Si O Si O Si O O O O Si O O Si O Si O O O O Si O O Si O O Si Si O O Si Si O Si Si O O O O Hf O O O O O O O O O Hf Hf O Hf Hf O O Hf O Hf O O O Hf O Hf Hf O O O O O O Hf Hf O O O Hf Hf O O Hf O Hf O O Hf O O O Hf O O O O Hf Hf O Hf O O O Hf O O O O Hf Hf O O Rb Ta O Rb Rb O O Rb Rb O Ta Rb O O", "tags": "1000100110000110010010110010011010101111100110011111001110000100111100112212111222122212111221121121212122212211121212112222122111122211211121211111111111111111", "positions_angstrom": [[6.384, 9.161, 10.07], [10.329, 9.98, 5.708], [3.38, 1.358, 6.411], [6.757, 5.049, 8.605], [0.762, 9.847, 10.357], [6.169, 8.656, 5.908], [4.841, 9.188, 8.09], [3.301, 2.011, 12.068], [4.822, 7.254, 18.749], [3.032, 5.545, 5.483], [8.821, 7.913, 5.784], [7.364, 7.682, 6.451], [7.902, 3.769, 6.636], [8.065, 7.197, 10.67], [3.16, 2.532, 10.572], [0.332, 0.782, 6.526], [10.494, 8.426, 7.816], [4.169, 2.111, 9.379], [10.331, 9.633, 8.905], [9.469, 2.91, 8.632], [9.336, 3.76, 11.051], [4.723, 3.605, 9.232], [5.2, 5.846, 10.64], [6.918, 0.434, 7.987], [10.488, 4.592, 6.928], [1.016, 7.548, 5.517], [10.358, 3.274, 9.901], [3.54, 8.05, 6.145], [9.413, 3.357, 7.071], [5.091, 6.144, 12.276], [1.148, 2.477, 15.164], [0.295, 0.471, 8.13], [0.643, 1.97, 10.447], [10.304, 8.426, 6.186], [3.777, 6.887, 12.672], [1.853, 0.997, 6.091], [1.032, 0.654, 11.324], [6.4, 7.034, 12.721], [6.011, 3.34, 12.457], [10.244, 3.309, 17.137], [0.782, 2.424, 13.601], [9.912, 2.078, 6.204], [6.963, 6.157, 6.148], [6.532, 3.641, 10.949], [0.854, 4.516, 9.427], [3.625, 4.202, 6.249], [1.872, 6.428, 7.648], [2.615, 0.51, 11.876], [7.697, 8.358, 9.568], [5.021, 0.828, 9.893], [5.825, 4.583, 9.823], [0.352, 1.045, 12.799], [3.558, 1.579, 8.018], [3.666, 2.724, 5.559], [5.309, 4.68, 13.036], [5.88, 10.271, 8.912], [7.497, 3.107, 13.14], [4.324, 0.111, 5.944], [2.386, 6.914, 6.165], [5.187, 4.408, 6.616], [7.48, 7.823, 8.051], [7.975, 7.03, 12.298], [4.714, 9.126, 6.489], [2.556, 3.998, 7.472], [8.794, 8.122, 13.114], [1.163, 3.622, 16.397], [8.811, 3.951, 12.561], [2.228, 2.887, 12.933], [6.7, 4.818, 6.994], [1.29, 4.928, 7.884], [8.546, 5.538, 12.743], [8.913, 9.427, 9.587], [6.384, 5.672, 24.453], [1.133, 8.426, 22.692], [1.063, 7.056, 16.54], [1.125, 5.698, 22.501], [2.947, 4.524, 20.804], [6.377, 1.785, 20.731], [7.98, 4.534, 18.864], [4.637, 8.428, 22.68], [4.636, 0.452, 22.496], [6.384, 0.422, 24.448], [9.852, 9.785, 20.788], [2.881, 5.673, 24.447], [9.886, 9.546, 22.99], [8.132, 1.709, 24.085], [0.48, 7.728, 14.761], [8.132, 6.958, 24.082], [9.682, 3.302, 19.055], [4.731, 9.771, 18.81], [2.568, 3.408, 17.19], [4.633, 1.71, 24.079], [4.632, 3.176, 22.69], [4.626, 0.646, 20.382], [6.355, 4.544, 20.868], [9.883, 8.11, 24.517], [9.854, 7.065, 20.618], [8.174, 0.642, 20.343], [6.381, 8.113, 24.504], [4.596, 5.896, 20.336], [4.633, 6.962, 24.074], [8.093, 9.767, 18.849], [6.381, 2.863, 24.514], [7.492, 8.422, 15.638], [1.129, 3.173, 22.689], [9.88, 5.668, 24.453], [8.139, 8.422, 22.692], [9.802, 8.417, 19.058], [9.878, 4.292, 22.982], [9.88, 2.861, 24.51], [9.477, 10.437, 15.014], [9.753, 4.542, 20.8], [8.11, 5.934, 20.399], [2.88, 4.294, 22.982], [7.954, 2.046, 18.765], [2.887, 8.112, 24.504], [3.094, 8.5, 18.937], [9.887, 0.42, 24.462], [1.203, 0.518, 20.326], [2.791, 7.016, 20.295], [2.881, 2.862, 24.51], [2.886, 9.545, 22.979], [8.139, 0.447, 22.504], [4.634, 5.698, 22.497], [8.016, 7.248, 18.796], [1.132, 1.709, 24.082], [2.888, 0.421, 24.446], [1.14, 5.153, 15.846], [1.165, 9.445, 18.962], [6.391, 9.781, 20.844], [6.308, 3.218, 19.347], [6.383, 4.294, 22.984], [8.13, 3.169, 22.69], [1.13, 6.96, 24.081], [2.948, 1.863, 20.711], [1.14, 4.147, 19.216], [8.131, 5.697, 22.501], [1.064, 5.817, 20.35], [6.366, 7.06, 20.741], [2.969, 9.784, 20.767], [1.129, 0.451, 22.501], [9.957, 1.751, 20.331], [6.39, 9.545, 22.979], [6.415, 8.463, 19.29], [4.646, 2.026, 18.814], [10.093, 3.525, 13.462], [4.766, 8.397, 14.843], [9.21, 8.678, 15.004], [4.628, 4.459, 18.9], [3.4, 8.384, 10.305], [7.385, 0.822, 16.354], [9.936, 8.308, 16.94], [2.697, 8.08, 16.977], [1.254, 5.944, 12.834], [1.419, 0.138, 16.408], [1.639, 1.642, 18.72], [2.883, 3.125, 19.152], [7.439, 5.749, 16.397], [0.686, 6.758, 18.542], [4.857, 2.158, 12.614]]}, "structure_after_r2SCAN": {"cell_angstrom": [10.5, 10.5, 30.0], "elements": "O O Si O O O O Si O O O Si O O O Si O Si Si O O O O O O O Si O Si Si O O O Si O O Si O Si O Si O O O O Si O O Si O Si O O O O Si O O Si O O Si Si O O Si Si O Si Si O O O O Hf O O O O O O O O O Hf Hf O Hf Hf O O Hf O Hf O O O Hf O Hf Hf O O O O O O Hf Hf O O O Hf Hf O O Hf O Hf O O Hf O O O Hf O O O O Hf Hf O Hf O O O Hf O O O O Hf Hf O O Rb Ta O Rb Rb O O Rb Rb O Ta Rb O O", "tags": "1000100110000110010010110010011010101111100110011111001110000100111100112212111222122212111221121121212122212211121212112222122111122211211121211111111111111111", "positions_angstrom": [[6.4, 9.154, 10.059], [10.329, 9.98, 5.708], [3.38, 1.358, 6.411], [6.757, 5.049, 8.605], [0.805, 9.764, 10.296], [6.169, 8.656, 5.908], [4.841, 9.188, 8.09], [3.271, 1.949, 12.102], [4.442, 5.874, 18.92], [3.032, 5.545, 5.483], [8.821, 7.913, 5.784], [7.364, 7.682, 6.451], [7.902, 3.769, 6.636], [8.101, 7.167, 10.657], [3.19, 2.546, 10.625], [0.332, 0.782, 6.526], [10.494, 8.426, 7.816], [4.168, 2.108, 9.394], [10.331, 9.633, 8.905], [9.469, 2.91, 8.632], [9.435, 3.589, 11.1], [4.723, 3.605, 9.232], [5.182, 5.803, 10.637], [6.918, 0.444, 7.983], [10.488, 4.592, 6.928], [1.016, 7.548, 5.517], [10.406, 3.207, 9.881], [3.54, 8.05, 6.145], [9.413, 3.357, 7.071], [5.094, 6.077, 12.271], [0.912, 1.687, 15.117], [0.295, 0.471, 8.13], [0.734, 1.901, 10.343], [10.304, 8.426, 6.186], [3.751, 6.728, 12.729], [1.853, 0.997, 6.091], [1.044, 0.581, 11.238], [6.401, 6.981, 12.641], [6.014, 3.257, 12.439], [9.948, 2.126, 17.206], [0.689, 2.133, 13.609], [9.912, 2.078, 6.204], [6.963, 6.157, 6.148], [6.534, 3.594, 10.935], [0.867, 4.491, 9.427], [3.625, 4.202, 6.249], [1.872, 6.428, 7.648], [2.608, 0.455, 11.821], [7.71, 8.343, 9.573], [5.019, 0.819, 9.889], [5.835, 4.56, 9.823], [0.236, 0.882, 12.641], [3.558, 1.579, 8.018], [3.666, 2.724, 5.559], [5.359, 4.614, 13.04], [5.89, 10.269, 8.904], [7.487, 2.935, 13.107], [4.324, 0.111, 5.944], [2.386, 6.914, 6.165], [5.187, 4.408, 6.616], [7.48, 7.823, 8.051], [7.975, 6.877, 12.27], [4.714, 9.126, 6.489], [2.556, 3.998, 7.472], [8.89, 7.812, 13.178], [0.903, 2.487, 16.586], [8.822, 3.77, 12.574], [2.15, 2.694, 13.041], [6.7, 4.818, 6.994], [1.29, 4.928, 7.884], [8.481, 5.342, 12.651], [8.92, 9.424, 9.6], [6.07, 4.224, 24.575], [0.82, 6.978, 22.814], [0.917, 5.994, 16.675], [0.812, 4.25, 22.623], [2.62, 3.066, 20.926], [6.05, 0.372, 20.804], [7.73, 3.124, 18.98], [4.324, 6.98, 22.802], [4.323, -0.996, 22.618], [6.071, -1.026, 24.57], [9.532, 8.358, 20.917], [2.568, 4.225, 24.569], [9.573, 8.098, 23.112], [7.819, 0.261, 24.207], [0.351, 6.706, 14.895], [7.819, 5.51, 24.204], [9.556, 1.836, 19.216], [4.412, 8.378, 18.96], [2.262, 1.919, 17.306], [4.32, 0.262, 24.201], [4.319, 1.728, 22.812], [4.305, -0.77, 20.476], [6.062, 3.106, 20.973], [9.57, 6.662, 24.639], [9.576, 5.64, 20.633], [7.827, -0.754, 20.48], [6.068, 6.665, 24.626], [4.316, 4.499, 20.48], [4.32, 5.514, 24.196], [7.758, 8.374, 18.978], [6.068, 1.415, 24.636], [7.402, 7.082, 15.573], [0.816, 1.725, 22.811], [9.567, 4.22, 24.575], [7.826, 6.974, 22.814], [9.504, 7.107, 19.191], [9.565, 2.844, 23.104], [9.567, 1.413, 24.632], [9.254, 9.366, 15.648], [9.531, 3.116, 20.904], [7.831, 4.488, 20.485], [2.567, 2.846, 23.104], [7.722, 0.653, 18.902], [2.574, 6.664, 24.626], [2.662, 7.095, 19.171], [9.574, -1.028, 24.584], [0.807, -0.79, 20.493], [2.576, 5.63, 20.65], [2.568, 1.414, 24.632], [2.573, 8.097, 23.101], [7.826, -1.001, 22.626], [4.321, 4.25, 22.619], [7.724, 5.866, 18.925], [0.818, 0.261, 24.204], [2.575, -1.027, 24.568], [1.01, 4.067, 16.253], [0.82, 8.332, 19.025], [6.07, 8.357, 20.98], [6.037, 1.82, 19.434], [6.07, 2.846, 23.106], [7.817, 1.721, 22.812], [0.817, 5.512, 24.203], [2.603, 0.423, 20.703], [0.917, 3.088, 19.153], [7.818, 4.249, 22.623], [0.82, 4.526, 20.501], [6.075, 5.618, 20.855], [2.617, 8.38, 20.9], [0.816, -0.997, 22.623], [9.541, 0.364, 20.672], [6.077, 8.097, 23.101], [6.084, 7.038, 19.438], [4.306, 0.661, 18.918], [10.056, 3.323, 13.555], [4.709, 6.44, 15.497], [9.1, 7.653, 15.181], [4.292, 3.081, 19.027], [3.567, 8.478, 10.493], [6.8, -0.693, 16.626], [9.65, 6.907, 17.109], [2.523, 7.018, 17.1], [1.178, 5.883, 12.462], [1.374, -0.794, 16.528], [0.878, 0.63, 19.026], [2.57, 1.829, 19.286], [8.116, 4.291, 16.457], [0.826, 5.802, 18.798], [4.828, 2.114, 12.631]]}, "run_times": ["melt and quench of 2 cells with the learned potential PET-MAD, 64 runs (160 atoms): 2,483 to 6,581 s each on 4 vCPUs (AMD EPYC, Intel Xeon).", "r²SCAN relaxation, 122 runs (160 atoms): 119 to 1,539 s each on 16 vCPUs (AMD EPYC, Intel Xeon).", "HSE06 single point, 3 runs (160 atoms): 380 to 467 s each on 16 vCPUs (AMD EPYC)."]}